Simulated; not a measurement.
{"formula": "K2Si2O5", "space_group": "Cc", "property": "relaxed structure and ground state", "method": {"name": "vdW-DF3-opt2", "program": "VASP 6.6.1", "in_general": "The crystal is relaxed with density functional theory in VASP, a plane-wave PAW code, using vdW-DF3-opt2, a nonlocal van der Waals functional, with spin. DFT starts from a learned potential's guess (PET-MAD or PET-OMat) where that lies near the starting structure, and from the starting structure too where the guess goes far. A few collinear magnetic orders are tried wherever a moment survives, and the relaxation keeps the starting symmetry unless such an order lowers it. All this is at 0 K, for perfectly ordered crystals, without zero-point energy, spin–orbit coupling or a Hubbard U. VASP gives the energies, forces and stresses, and our own optimiser moves the atoms and the cell, with the stress corrected for the finite cutoff."}, "values": {"volume_Å3_per_atom": 15.15, "density_g_per_cm3": 2.61, "formation_energy_eV_per_atom": -2.661, "band_gap_eV": 4.34, "least_direct_gap_eV": 4.34, "magnetic_order": "none"}, "structure": {"cell": {"a": 16.271, "b": 11.267, "c": 9.92, "beta": 115.84}, "sites": [["K", "4a", 0, 0.0144, 0], ["K", "4a", 0.0145, 0.2408, 0.7664], ["K", "4a", 0.0548, 0.4781, 0.9547], ["K", "4a", 0.1537, 0.2254, 0.608], ["K", "4a", 0.3014, 0.2333, 0.006], ["K", "4a", 0.3567, 0.2422, 0.4173], ["Si", "4a", 0.1007, 0.2702, 0.2216], ["Si", "4a", 0.193, 0.0231, 0.3628], ["Si", "4a", 0.2169, 0.4844, 0.8081], ["Si", "4a", 0.3213, 0.0187, 0.7078], ["Si", "4a", 0.3387, 0.483, 0.6493], ["Si", "4a", 0.4404, 0.2516, 0.808], ["O", "4a", 0.037, 0.3021, 0.3111], ["O", "4a", 0.0415, 0.242, 0.0504], ["O", "4a", 0.1101, 0.0601, 0.7686], ["O", "4a", 0.1544, 0.3837, 0.8257], ["O", "4a", 0.1658, 0.3879, 0.2444], ["O", "4a", 0.175, 0.1682, 0.3286], ["O", "4a", 0.2265, 0.0119, 0.5472], ["O", "4a", 0.2507, 0.4369, 0.6799], ["O", "4a", 0.286, 0.0122, 0.8418], ["O", "4a", 0.3078, 0.4831, 0.4657], ["O", "4a", 0.3565, 0.1579, 0.7092], ["O", "4a", 0.3763, 0.3941, 0.2281], ["O", "4a", 0.394, 0.0821, 0.2326], ["O", "4a", 0.4151, 0.3732, 0.7029], ["O", "4a", 0.456, 0.2731, 0.9747]], "relaxed_in": "vdW-DF3-opt2", "starting_structure": "a measured one from the Crystallography Open Database", "before_relaxation": {"space_group": "Cc", "cell": {"a": 16.322, "b": 11.243, "c": 9.919, "beta": 115.97}, "sites": [["K", "4a", 0, 0.0149, 0], ["K", "4a", 0.0161, 0.2396, 0.7638], ["K", "4a", 0.0547, 0.4792, 0.95], ["K", "4a", 0.1553, 0.2254, 0.6055], ["K", "4a", 0.3037, 0.2333, 0.0013], ["K", "4a", 0.3578, 0.2432, 0.4129], ["Si", "4a", 0.1009, 0.27, 0.2184], ["Si", "4a", 0.1951, 0.0246, 0.3571], ["Si", "4a", 0.2157, 0.486, 0.8062], ["Si", "4a", 0.3231, 0.0186, 0.7031], ["Si", "4a", 0.3374, 0.4822, 0.6475], ["Si", "4a", 0.4413, 0.2522, 0.8048], ["O", "4a", 0.0373, 0.2969, 0.3052], ["O", "4a", 0.0428, 0.2431, 0.0485], ["O", "4a", 0.1147, 0.0592, 0.7687], ["O", "4a", 0.1551, 0.384, 0.8209], ["O", "4a", 0.1637, 0.3885, 0.2445], ["O", "4a", 0.1739, 0.1672, 0.3204], ["O", "4a", 0.2318, 0.0157, 0.5409], ["O", "4a", 0.2513, 0.4411, 0.6821], ["O", "4a", 0.2847, 0.0087, 0.8315], ["O", "4a", 0.3049, 0.4824, 0.4651], ["O", "4a", 0.3608, 0.1557, 0.713], ["O", "4a", 0.3781, 0.3965, 0.2247], ["O", "4a", 0.3949, 0.0816, 0.2278], ["O", "4a", 0.411, 0.3718, 0.6987], ["O", "4a", 0.4587, 0.2742, 0.9705]]}}, "measured": ["Measured at 150 K: a = 16.322 Å, b = 11.243 Å, c = 9.919 Å and β = 115.97° (Acta Crystallographica B, 1998; COD 2003026). The relaxed volume is the same. In the measured cell, the relaxed fractional coordinates put every atom within 0.11 Å of its measured place."], "notes_on_the_results": {"notes": ["Relaxed K₂Si₂O₅: space group Cc, 54 atoms in the primitive cell, 15.15 Å³ per atom, 2.61 g/cm³", "Neighbours: K1 has 9 O at 2.62 to 3.52 Å, 5 Si at 3.34 to 3.60 Å and 3 K (1 at 3.46 and 2 at 3.52 Å) [1 more O at 3.69 Å]. K2 has 6 O at 2.56 to 2.71 Å [KO₆ octahedron, angles 83 to 100°]. K3 has 6 O at 2.67 to 3.14 Å [4 more O at 3.63 to 3.73 Å]. K4 has 8 O at 2.74 to 3.10 Å [1 more O at 3.38 Å]. K5 has 7 O at 2.70 to 3.23 Å [2 more O at 3.54 to 3.56 Å]. K6 has 9 O at 2.66 to 3.26 Å [1 more O at 3.76 Å]. Si1, Si2, Si3, Si4, Si5 and Si6 have 4 O at 1.57 to 1.68 Å [SiO₄ tetrahedron, angles 100 to 119°]. O1, O6, O9 and O11 have 2 Si at 1.66 to 1.67 Å (135 to 145° apart) and 2 K at 2.81 to 3.10 Å. O2, O4, O12, O13 and O15 have 1 Si at 1.58 Å and 4 K at 2.60 to 2.90 Å. O3 has 1 Si at 1.57 Å and 5 K (3 at 2.56 to 2.74 and 2 at 3.51 to 3.56 Å). O5 has 2 Si at 1.64 and 1.65 Å (160° apart) and 2 K at 2.83 and 3.26 Å. O7 has 2 Si at 1.67 Å (140° apart) and 3 K (1 at 2.86, 1 at 3.12 and 1 at 3.52 Å). O8 has 2 Si at 1.67 and 1.68 Å (129° apart) and 2 K at 2.77 and 3.14 Å. O10 and O14 have 2 Si at 1.66 to 1.67 Å (139° apart) and 3 K at 2.93 to 3.23 Å. The shortest Si–Si distance is 3.02 Å and K–K 3.16 Å.", "Formation energy: −2.661 eV per atom, from bcc K (space group Im-3m), Si (space group Fd-3m) and O₂ molecules.", "Magnetism: no moments survive from a start with parallel spins.", "Band gap (vdW-DF3-opt2): 4.34 eV, direct, at Γ."]}, "run_times": {"this_calculation": ["The learned potential PET-MAD, first guess at the structure, which DFT may not use (54 atoms): 21 s on 4 vCPUs (AMD EPYC).", "VASP, vdW-DF3-opt2 single point, 2 runs (54 atoms): 4.4 min (9 k-points, spin-polarised, light settings) and 5.8 min (24 k-points) on 32 vCPUs (AMD EPYC).", "The learned potential PET-OMat, finite-difference Hessian to precondition DFT's relaxation (54 atoms): 25 s on 4 vCPUs (AMD EPYC).", "VASP, vdW-DF3-opt2 relaxation (54 atoms, 9 k-points, 5 steps): 15 min on 32 vCPUs (AMD EPYC).", "VASP, vdW-DF3-opt2 single point with band energies (54 atoms, 12 k-points, bands at 58 k-points): 19 min on 32 vCPUs (AMD EPYC).", "Together these used 24 vCPU-hours."]}}